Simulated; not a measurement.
{"film": "amorphous In–Ga–Zn oxide (In:Ga:Zn = 5:1:3)", "defect": "an oxygen vacancy", "method": "Plane-wave PAW DFT in VASP 6.6.1, with the potentials In_d, Ga_d_GW, Zn, O and H, at 450 eV, in a periodic amorphous cell of about 72 metal atoms, made self-consistent at the one k-point (¼, ¼, ¼). Each run begins with a rough one in PBEsol, which in a charged cell gives a BRMIX warning, as it starts from neutral atoms. Every run is a single point at a structure that r²SCAN relaxed in our DFT code, in a cell that a learned potential had quenched. A defect's structure is a minimum from a search about one site. It needn't be the lowest there, nor its charge the stable one. The cell has one defect for about 100 O, and a uniform background cancels any charge. Its O are matched to the perfect film's by the least movement, which also names any vacant site, and a distance from the defect is from the nearest of that site and its H. The O K edge is the absorption of X-rays by one O's 1s electron, in the dipole approximation, as the mean of three polarisations. The cell is made self-consistent, without spin, with a whole 1s electron or half of one taken from that O and from the cell, in the meta-GGA r²SCAN or LAK. With that density held, the empty levels are found at four special k-points. A line's energy is its level, plus the cost in total energy of the whole hole in the same functional, plus one constant for each method, which puts crystalline ZnO's highest peak at 537.6 eV, the median of seven published spectra, which span 1.1 eV. Lines are Gaussians, 1 eV wide at half height, and there are no vibrations or excitations of a second electron. Everything is for 528 to 548 eV. The edge is where the cross-section first reaches 0.25 Mb, the mean energy is weighted by it, and a peak is a maximum that stands out by 3% of the highest. An initial-state shift is the depth of r²SCAN's 1s level with no hole, less the mean in the perfect cell. For that, the levels of the half of the atoms that lie furthest from the defect are aligned with the perfect cell's. The O is the hydroxyl's, or at a vacancy the one within 4 Å whose level the vacancy changes most, up or down. It's compared with the O at the same site of the perfect film. A film's spectrum would be the mean over all its O. The initial-state shifts aren't corrected for the charged defect's periodic images or background. In, Ga and Zn count as bonded to O within 2.65, 2.35 and 2.5 Å, and to H within 2.45, 2.2 and 2.25, and H to O within 1.3.", "film's_making": "The film is modelled by 6 cubic, periodic and stoichiometric cells of 168 atoms, with no surface and no hydrogen of their own. A learned potential cooled each from a melt, at 10 K/ps from 1,900 to 700 K, at no pressure. 2 more of this film's cells were dropped for beginning to crystallise. r²SCAN relaxed the cells to zero pressure, though a cube keeps a shear stress of about 1 GPa, and aged them: it put a vacancy (neutral, and +2) or a proton at each O, or a hydride beside each metal atom, relaxed, undid that and relaxed again, and kept any form that was over 0.04 eV lower with no O–O or metal–metal bond. A wider search can still find lower ones. A sputtered or ALD film isn't made so, and its structure may differ.", "known_errors": "At three sites in r²SCAN with a whole hole, a 3×3×3 mesh in place of the four k-points changed the cross-section by 1% on average, and moved the edge and peaks by at most 0.1 eV, though a faint peak can come or go. No larger cell was tried, and no second code has repeated a spectrum.", "lab_check": "Six measured peaks of crystalline β-Ga₂O₃, In₂O₃ and Mg(OH)₂ were compared with our nearest ones. On the scale that we had fixed beforehand, from the highest peaks of ZnO and MgO, r²SCAN's with a whole hole were 1.0 eV off on average, or 30% of the peaks' spacing, which misses our bar of 15%. That matched different peaks of MgO, so after seeing the spectra we set the scale here on ZnO alone. On it the miss is 0.5 eV (15%) with a whole hole in either functional, which is no fresh test. Half a hole does as well on the oxides, but gives no separate first peak in the hydroxide. The heights weren't checked, and we found no measured spectrum of a film like these or of a defect.", "series": "O K edges: oxygen vacancies in amorphous In–Ga–Zn oxide (In:Ga:Zn = 5:1:3)", "cell": {"name": "cell 2, site 135", "atoms_with_no_defect": "In40 Ga8 Zn24 O96", "side_Å": 12.97, "film's_density_g/cm³": 6.31}, "charge": "+2", "metals_about_the_vacant_site_in_the_perfect_film": "In3Zn", "atoms_within_4_Å_of_the_defect_or_described_below,_by_their_numbers_in_this_cell,_xyz_in_Å": "the vacant site: 0.00 0.00 0.00; O 142: 1.14 1.42 -0.65; Zn 69: 0.47 0.03 2.06; In 26: -0.59 2.40 0.02; O 119: 1.01 -1.96 1.22; O 154: -1.68 -0.75 1.86; In 5: 0.99 0.67 -2.50; O 91: -0.39 1.94 2.04; O 102: 2.37 0.46 1.54; In 32: -1.03 -2.50 0.96; O 120: -2.41 1.47 -0.54; Zn 68: -3.01 0.45 1.00; O 132: 0.40 -1.29 -2.93; O 138: -0.85 1.51 -2.81; In 35: 2.96 -1.40 0.68; O 115: 2.96 -1.13 -1.39; O 163: -1.12 -3.19 -1.00; In 11: 2.95 2.09 0.12; O 110: 0.18 -0.37 3.94; Zn 48: 1.97 -2.42 -2.47; O 84: -2.89 -1.21 -2.45", "about_this_form": ["A wider search in r²SCAN has since found a lower form at this site and charge.", "The film doesn't go back once this defect is undone, so its changes include a lasting rearrangement."], "O": "atom 115", "is": "the most changed O within 4 Å", "neighbours_(and_how_many_O_each_metal_has)": "Ga at 1.84 Å (4 O), Zn at 1.94 Å (4 O), In at 2.08 Å (5 O)", "from_the_defect_Å": 3.46, "in_the_perfect_film": "Ga at 1.87 Å (4 O), Zn at 2.00 Å (4 O), In at 2.15 Å (5 O), In at 2.43 Å (6 O)", "moved_from_there_Å": 0.16, "initial-state_shift_in_r²SCAN_eV": 0.49, "of_which_the_change_from_the_perfect_film_eV": -0.4, "absorption_in_the_perfect_film": {"cross-section_in_Mb_at_every_0.5_eV_from_528_eV": {"r²SCAN, whole hole": "0.00 0.00 0.00 0.00 0.00 0.00 0.01 0.03 0.10 0.23 0.46 0.76 1.06 1.26 1.28 1.15 1.04 1.02 0.97 0.78 0.65 0.57 0.53 0.55 0.54 0.48 0.42 0.39 0.33 0.28 0.27 0.28 0.31 0.31 0.31 0.32 0.30 0.29 0.29 0.28 0.28", "r²SCAN, half a hole": "0.00 0.00 0.00 0.00 0.00 0.01 0.02 0.06 0.13 0.24 0.40 0.63 1.00 1.25 1.18 1.11 1.18 1.34 1.26 1.04 0.87 0.76 0.78 0.80 0.74 0.65 0.58 0.48 0.38 0.36 0.36 0.38 0.36 0.36 0.37 0.36 0.35 0.34 0.31 0.30 0.33", "LAK, whole hole": "0.00 0.00 0.00 0.00 0.00 0.00 0.01 0.04 0.11 0.24 0.48 0.79 1.09 1.28 1.26 1.11 0.99 0.94 0.87 0.71 0.63 0.56 0.52 0.53 0.51 0.45 0.40 0.38 0.33 0.28 0.27 0.28 0.30 0.30 0.31 0.31 0.30 0.28 0.27 0.27 0.28"}, "peaks_in_eV_(and_Mb)": {"r²SCAN, whole hole": "534.8 (1.29), 545.3 (0.32)", "r²SCAN, half a hole": "534.6 (1.26), 536.6 (1.35), 539.4 (0.80)", "LAK, whole hole": "534.7 (1.29), 545.3 (0.32)"}, "edge_eV": {"r²SCAN, whole hole": 532.55, "r²SCAN, half a hole": 532.53, "LAK, whole hole": 532.52}, "mean_energy_eV": {"r²SCAN, whole hole": 538.22, "r²SCAN, half a hole": 538.5, "LAK, whole hole": 538.18}}, "absorption_with_the_defect": {"cross-section_in_Mb_at_every_0.5_eV_from_528_eV": {"r²SCAN, whole hole": "0.00 0.00 0.00 0.00 0.00 0.01 0.02 0.07 0.17 0.36 0.60 0.76 0.84 0.98 1.14 1.14 1.03 0.97 0.90 0.79 0.67 0.56 0.51 0.49 0.49 0.48 0.40 0.32 0.30 0.30 0.31 0.34 0.37 0.37 0.37 0.36 0.35 0.31 0.32 0.36 0.39", "r²SCAN, half a hole": "0.00 0.00 0.00 0.00 0.00 0.02 0.05 0.10 0.20 0.34 0.55 0.76 0.79 0.82 0.99 1.13 1.17 1.26 1.22 1.05 0.89 0.77 0.71 0.70 0.70 0.61 0.48 0.42 0.39 0.38 0.40 0.43 0.44 0.43 0.42 0.41 0.37 0.35 0.37 0.41 0.43", "LAK, whole hole": "0.00 0.00 0.00 0.00 0.00 0.01 0.03 0.08 0.19 0.39 0.63 0.79 0.86 1.01 1.14 1.11 0.98 0.88 0.82 0.76 0.65 0.54 0.49 0.46 0.46 0.45 0.39 0.32 0.31 0.30 0.31 0.33 0.36 0.37 0.36 0.36 0.34 0.30 0.31 0.35 0.38"}, "peaks_in_eV_(and_Mb)": {"r²SCAN, whole hole": "535.2 (1.17), 544.4 (0.37)", "r²SCAN, half a hole": "536.6 (1.27), 543.9 (0.44)", "LAK, whole hole": "535.1 (1.14), 544.4 (0.37)"}, "edge_eV": {"r²SCAN, whole hole": 532.24, "r²SCAN, half a hole": 532.2, "LAK, whole hole": 532.17}, "mean_energy_eV": {"r²SCAN, whole hole": 538.43, "r²SCAN, half a hole": 538.69, "LAK, whole hole": 538.37}}, "change_from_the_perfect_film_eV": {"edge": {"r²SCAN, whole hole": -0.31, "r²SCAN, half a hole": -0.33, "LAK, whole hole": -0.35}, "mean energy": {"r²SCAN, whole hole": 0.21, "r²SCAN, half a hole": 0.19, "LAK, whole hole": 0.19}}, "run_times": ["r²SCAN ground state, with core levels and field gradients, in VASP, 2 runs (167 to 168 atoms): 577 to 593 s each on 16 vCPUs (AMD EPYC, Intel Xeon).", "r²SCAN single point with a core hole, and its absorption at that density, in VASP, 2 runs (167 to 168 atoms): 2,279 to 2,677 s each on 16 vCPUs (AMD EPYC).", "r²SCAN single point with half a core hole, and its absorption at that density, in VASP, 2 runs (167 to 168 atoms): 2,126 to 2,489 s each on 16 vCPUs (AMD EPYC, Intel Xeon).", "LAK single point with a core hole, and its absorption at that density, in VASP, 2 runs (167 to 168 atoms): 2,350 to 2,438 s each on 16 vCPUs (AMD EPYC, Intel Xeon).", "LAK ground state, with core levels and field gradients, in VASP, 2 runs (167 to 168 atoms): 995 to 1,091 s each on 16 vCPUs (AMD EPYC)."]}